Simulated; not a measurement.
{"formula": "ZrNbO4F", "space_group": "P222_1", "property": "Pockels effect", "method": {"name": "r²SCAN perturbation theory for χ⁽²⁾, the Raman tensors, the Born charges and the vibrations at Γ, in a clamped cell at 0 K and at low optical frequency", "program": "The DFT code, with our own scripts for combining those by Veithen, Gonze and Ghosez's formula", "known_error": "In our tests on ten bulk crystals with gaps over 1.5 eV in r²SCAN, a main entry was typically 16% from the measured one and 0.6 to 1.3 times it, but three or four times off against films of AlN and GaN, and other entries were rougher."}, "notes": ["r is in Voigt's notation, with x, y and z along a, b and c. Symmetry gives the entries that aren't listed, and all change sign in the inverted crystal.", "Each largest value is over all polarisations of the light and directions of the field. The field's sense, which isn't given, is the one that makes r positive, and its parts' signs follow that.", "A field E changes the refractive index n by −n³rE/2.", "The remaining notes are on the crystal's structure and ground state.", "In a wide-gap oxide of Ti, V, Nb, Ta, Mo or W, the gap in r²SCAN is typically 0 to 15% below the measured edge of absorption, by our tests."], "structure": {"cell": {"a": 4.147, "b": 6.215, "c": 7.241}, "sites": [["Zr", "2c", 0, 0.4548, 0.25], ["Nb", "2a", 0.9051, 0, 0], ["O", "2a", 0.4809, 0, 0], ["O", "2c", 0, 0.1103, 0.25], ["O", "4e", 0.0151, 0.3097, 0.5554], ["F", "2d", 0.5, 0.4361, 0.25]], "relaxed_in": "r²SCAN", "starting_structure": "a calculated one, made by putting other elements into a structure from the Materials Project or the Crystallography Open Database and relaxing it with the learned potential PET-OMat"}, "values": {"largest_r_pm_per_V": 4.0, "largest_n3r_pm_per_V": 34.7, "largest_n3r_over_the_permittivity_along_the_field_pm_per_V": 1.21, "of_the_largest_r": {"light_polarised": "at θ = 90° from z and φ = 45° from x", "field": "along c", "electrons_part_pm_per_V": 0.29, "ions_part_pm_per_V": 3.71, "clamped_permittivity_along_the_field": 32.4, "vibrations_that_give_most": [{"frequency_cm-1": 105, "part_pm_per_V": 3.06, "kinetic_energy": "34% on O, 30% on Zr, 22% on F and 14% on Nb"}, {"frequency_cm-1": 98, "part_pm_per_V": 0.6, "kinetic_energy": "56% on Zr, 22% on O, 11% on F and 11% on Nb"}]}, "of_the_largest_n3r_over_the_permittivity": {"light_polarised": "at θ = 83° from z and φ = 51° from x", "field": "at θ = 54° from z and φ = −1° from x", "refractive_index": 2.072, "r_pm_per_V": 2.34, "electrons_part_pm_per_V": 0.2, "ions_part_pm_per_V": 2.14, "clamped_permittivity_along_the_field": 17.2, "vibrations_that_give_most": [{"frequency_cm-1": 105, "part_pm_per_V": 1.75, "kinetic_energy": "34% on O, 30% on Zr, 22% on F and 14% on Nb"}]}, "r_pm_per_V": {"r63": -4.0, "r52": 0.53, "r41": -0.43}, "electrons_parts_pm_per_V": {"r63": -0.29, "r52": -0.32, "r41": -0.25}, "ions_parts_pm_per_V": {"r63": -3.71, "r52": 0.86, "r41": -0.18}, "refractive_indices_for_light_polarised": {"along a": 1.911, "along b": 2.199, "along c": 2.079}}, "ground_state": {"method": "r²SCAN", "program": "dft", "energy_above_hull_meV_per_atom": 37, "magnetic_order": "none"}, "notes_on_the_results": {"notes": ["The electrons' response keeps r²SCAN's own gap, which is about 3.6 eV on its k-mesh, though a mesh can miss the band edges. The cell is clamped, as above its acoustic resonances, so the part that a piezoelectric strain adds is left out.", "The product n³r is largest for about the same light and field as r."]}, "run_times": {"this_property": ["r²SCAN DFPT Raman tensors and χ⁽²⁾ with their ground state (14 atoms, 36 k-points, 96-point k-mesh for the density and further k-points of its own for the field's response): 52 s on 16 vCPUs (AMD EPYC).", "r²SCAN DFPT Γ-point phonons, permittivity and Born charges with their ground state (14 atoms, 48 k-points, further k-points of its own for the field's response): 77 s on 4 vCPUs (Intel Xeon 6975P-C).", "Together these used 19 vCPU-minutes."]}}